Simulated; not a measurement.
{"formula": "ZrSi", "space_group": "Cmcm", "property": "electron–phonon coupling and superconductivity", "method": {"name": "Harmonic phonons and their coupling to the electrons by linear response in r²SCAN, without spin–orbit coupling, and then the isotropic Eliashberg equations, with an assumed μ* of 0.13, the conventional value (arXiv:cond-mat/9604124), which we take at the phonons' root mean square energy", "program": "dft", "known_error": "In our tests on 39 superconductors it gave 0.3 to 5.5 times the measured transition temperature, and typically 1.3 times, on 20 its λ was typically 1.5 times the value inferred from experiment, and a few metals that hardly superconduct, or don't, got transitions of up to 12 K."}, "notes": ["The mesh of phonons stands for a supercell 11 Å wide. The electrons' smearing of 0.4 eV, with which the phonons were calculated, can hide a weak charge-density wave. For the sums over the Fermi surface, the phonons and their coupling were interpolated onto a much denser mesh.", "A transition temperature of zero means that none was found down to 0.1 K."], "caution": "Some of these results are doubtful; see the notes after them.", "values": {"electron_phonon_coupling_lambda": 0.17, "lambda_by_the_element_that_moves": {"Zr": 0.1, "Si": 0.07}, "three_lowest_branches_share_of_lambda_percent": 33, "most_strongly_coupled_share_of_the_zone_that_gives_half_of_lambda_percent": 31, "superconducting_temperature_K": 0.0, "superconducting_temperature_at_other_mu_star_K": {"0.10": 0, "0.16": 0}, "superconducting_temperature_anisotropic_K": 0.0, "sommerfeld_coefficient_with_phonon_enhancement_mJ_per_K2_per_mol_of_formula_units": 1.3, "states_of_both_spins_at_fermi_level_per_eV_per_atom": 0.24, "plasma_energy_eV": 3.7, "root_mean_square_fermi_speed_1e6_m_per_s": 0.61, "coupling_weighted_logarithmic_mean_phonon_energy_meV": 25, "coupling_weighted_root_mean_square_phonon_energy_meV": 30, "lambda_times_mean_square_phonon_energy_meV2": 150, "phonon_energy_below_which_half_of_lambda_lies_meV": 23, "highest_phonon_energy_meV": 52}, "structure": {"cell": {"a": 3.768, "b": 9.945, "c": 3.761}, "sites": [["Zr", "4c", 0, 0.1451, 0.25], ["Si", "4c", 0, 0.4221, 0.25]], "relaxed_in": "r²SCAN", "starting_structure": "a measured one from the Crystallography Open Database"}, "ground_state": {"method": "r²SCAN", "program": "dft", "energy_above_hull_meV_per_atom": 0, "magnetic_order": "none"}, "notes_on_the_results": {"notes": ["With an eighth of the points on the mesh for the Fermi surface, λ comes out 6% higher. That is usually mostly the coarser mesh's own error, and no error bar. The full mesh's density of states is within 3% of the converged one. The phonons' own mesh wasn't refined. The phonons were calculated directly at none of the wavevectors that would double the primitive cell, so an instability there could be missed."]}, "run_times": {"this_property": ["r²SCAN single point (4 atoms, 144 k-points): 2 s on 4 vCPUs (Intel Xeon 6975P-C).", "r²SCAN relaxation, 2 runs (4 atoms, 3 steps): 5 s (512 k-points) and 23 s (3,240 k-points) on 4 vCPUs (Intel Xeon 6975P-C).", "r²SCAN DFPT electron–phonon coupling with its ground state, Boltzmann resistivity and Eliashberg equations (4 atoms, 9×9×9 k-mesh, 3×3×3 q-mesh, 22×22×22 fine k- and q-mesh): 25 min on 60 vCPUs (Intel Xeon).", "Together these used 25 vCPU-hours."]}}